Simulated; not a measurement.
{"formula": "Sc4HfAs5", "space_group": "Immm", "property": "Bader charges", "method": {"name": "r²SCAN, with Bader's analysis of the density", "program": "our DFT code", "known_error": "In our tests on over 100 crystals, our DFT code's and VASP's mean charges of an element differed by 0.01 e in the median, and by about 0.3 e at most, in perchlorates, where our DFT code's match a calculation with all the electrons."}, "notes": ["A Bader charge is not an oxidation state: in a salt it's usually smaller, and in an alloy it also counts how the atoms share the space.", "Our own script averages the atoms' charges, and gives any maximum of the density on a bond between two like atoms of a non-metal or metalloid to those atoms.", "Electrons between the atoms, as in an electride, count as an atom's unless the density has a maximum there.", "The values leave out spin–orbit coupling."], "structure": {"cell": {"a": 3.853, "b": 5.448, "c": 19.295}, "sites": [["Sc", "4i", 0, 0, 0.2001], ["Sc", "4i", 0, 0, 0.3991], ["Hf", "2a", 0, 0, 0], ["As", "2d", 0.5, 0, 0.5], ["As", "4j", 0.5, 0, 0.099], ["As", "4j", 0.5, 0, 0.3]], "relaxed_in": "r²SCAN", "starting_structure": "a calculated one from the Alexandria database"}, "values": {"mean_charges_e": {"Sc": 1.66, "Hf": 1.83, "As": -1.69}, "mean_basin_volumes_Å3": {"Sc": 11.0, "Hf": 14.2, "As": 28.9}}, "ground_state": {"method": "r²SCAN", "program": "our DFT code", "energy_above_hull_meV_per_atom": 3, "magnetic_order": "none"}, "run_times": {"this_property": ["Our DFT code, r²SCAN single point with Bader charges (10 atoms, 480 k-points): 35 s on 4 vCPUs (AMD EPYC)."]}}